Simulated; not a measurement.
{"formula": "Y8P3NSe3", "space_group": "R-3m", "property": "electric field gradients and quadrupole couplings", "method": {"name": "r²SCAN", "program": "dft", "known_error": "In our tests on 74 crystals, 83 quadrupole couplings of various elements lay typically 10% from the measured ones, and within 25% four times in five, though small ones can be far off."}, "notes": ["The gradients are for atoms at rest. Vzz is the tensor's principal value of largest size. A coupling is the size of eQVzz/h, for the isotope's tabulated quadrupole moment Q (Stone, IAEA, INDC(NDS)-0833, 2021). A site's number counts its element's sites in the structure's order."], "caution": "Some of these results are doubtful; see the notes after them.", "values": {"sites": {"Y1": {"Vzz_1e21_V_per_m2": 0.78, "asymmetry": 0.0}, "Y2": {"Vzz_1e21_V_per_m2": 2.69, "asymmetry": 0.2}, "P": {"Vzz_1e21_V_per_m2": -0.84, "asymmetry": 0.52}, "N": {"Vzz_1e21_V_per_m2": 0.22, "asymmetry": 0.0, "Vzz_axis": "along c", "isotope": "14N", "quadrupole_coupling_size_MHz": 0.108, "highest_NQR_line_MHz": 0.081}, "Se": {"Vzz_1e21_V_per_m2": 2.63, "asymmetry": 0.05}}}, "structure": {"cell": {"a": 7.884, "c": 19.813}, "sites": [["Y", "6c", 0, 0, 0.2429], ["Y", "18h", 0.1545, 0.8455, 0.5716], ["P", "9d", 0.5, 0, 0.5], ["N", "3b", 0, 0, 0.5], ["Se", "9e", 0.5, 0, 0]], "relaxed_in": "r²SCAN", "starting_structure": "a calculated one from the Alexandria database"}, "ground_state": {"method": "r²SCAN", "program": "dft", "energy_above_hull_meV_per_atom": 103, "magnetic_order": "none"}, "notes_on_the_results": {"notes": ["By Löwdin's projections, N's p orbital along the axis of Vzz holds 1.42 electrons, and the two across it 1.41 each on average. These counts move charge from anions to cations, so they compare only between sites with like neighbours, and to about 0.03 electron. In our tests an imbalance of under 0.2 electron followed the gradient poorly.", "At Y1, Y2, P and Se, a coarser mesh of k-points may change the gradient by up to a quarter, or by 0.04 × 10²¹ V/m² where it is small."]}, "run_times": {"this_property": ["r²SCAN single point with electric field gradients, 2 runs (15 atoms): 10 s (8×8×8 k-mesh) and 16 s (320 k-points) on 16 vCPUs.", "r²SCAN single point (15 atoms, 320 k-points): 13 s on 16 vCPUs (AMD EPYC).", "Together these used 10 vCPU-minutes."]}}